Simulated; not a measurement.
{"series": "added X (5.9 per nm², or 4/3 for each (1×1) cell of the unreconstructed face), on bare GaAs(110)", "what_changes": "the halogen X", "about": "These values are gathered from the members' own records, and the series may have further members that aren't given here. A pair of members is compared in the methods that have both. The methods disagree on it if two put it in opposite orders, each by more than any stated margin, and it's otherwise too close to tell if one is within that margin. Signs are counted likewise. A percentage is null where the mean size is within the margin. Agreement between methods doesn't show that they're right.", "quantities": [{"quantity": "the mean energy of 1/2 X₂(g) → X(surface), in eV", "methods_and_checks": ["r²SCAN+rVV10, on the lowest structures that a search on learned potentials and DFT's relaxations found. A mean or a change counts from the starting surface. RPBE, rev-vdW-DF2 and HSE06 are single points on the r²SCAN+rVV10 structures and lattice, and of those only rev-vdW-DF2 has dispersion. The cell keeps the untreated lattice, so a modified layer can be strained. Energies have no zero-point, thermal or spin–orbit terms, and none is a barrier. Against measurements, r²SCAN+rVV10 overbound atoms on metals by a mean 12% of their bonds (28% for halogens), where RPBE erred by 5%, and its shifts of levels were off by 38%. Both missed our marks. No binding energy was checked on a semiconductor."], "members": [{"member": "F", "note": "Back bonds broken in the cell: 8. Added atoms that lie beneath a neighbour: 0. Atoms other than H, N, O, S and halogens that lie over 1.2 Å from the starting places that they best match: 2 As (up to 2.9 Å) and 2 Ga (up to 3.4 Å; 2 lifted by over 1.5 Å, and at most 1.7). New bonds among the surface's own atoms: 4 As–As and 2 As–Ga.", "r²SCAN+rVV10": -3.61, "RPBE": -3.21, "rev-vdW-DF2": -3.41, "HSE06": -3.46}, {"member": "Cl", "note": "Back bonds broken in the cell: 8. Added atoms that lie beneath a neighbour: 0. Atoms other than H, N, O, S and halogens that lie over 1.2 Å from the starting places that they best match: 2 As (up to 3.0 Å) and 2 Ga (up to 3.5 Å; 2 lifted by over 1.5 Å, and at most 1.7). New bonds among the surface's own atoms: 4 As–As and 2 As–Ga.", "r²SCAN+rVV10": -2.01, "RPBE": -1.54, "rev-vdW-DF2": -1.84, "HSE06": -1.77}, {"member": "Br", "note": "Back bonds broken in the cell: 8. Added atoms that lie beneath a neighbour: 0. Atoms other than H, N, O, S and halogens that lie over 1.2 Å from the starting places that they best match: 2 As (up to 3.1 Å) and 2 Ga (up to 3.6 Å; 2 lifted by over 1.5 Å, and at most 1.7). New bonds among the surface's own atoms: 4 As–As and 2 As–Ga.", "r²SCAN+rVV10": -1.73, "RPBE": -1.2, "rev-vdW-DF2": -1.56, "HSE06": -1.46}], "agreement": {"margin": 0.03, "all methods": {"on_each_member's_sign": {"agree": 3, "disagree": 0}, "on_each_pair's_order": {"agree": 3, "disagree": 0}}, "RPBE against r²SCAN+rVV10": {"on_each_member's_sign": {"agree": 3, "disagree": 0}, "on_each_pair's_order": {"agree": 3, "disagree": 0}, "mean_difference": 0.467, "mean_absolute_difference_as_percent_of_the_mean_size": 19.0, "mean_absolute_difference_in_changes_between_members_as_percent_of_their_mean_size": 6.9}, "rev-vdW-DF2 against r²SCAN+rVV10": {"on_each_member's_sign": {"agree": 3, "disagree": 0}, "on_each_pair's_order": {"agree": 3, "disagree": 0}, "mean_difference": 0.18, "mean_absolute_difference_as_percent_of_the_mean_size": 7.3, "mean_absolute_difference_in_changes_between_members_as_percent_of_their_mean_size": 1.6}, "HSE06 against r²SCAN+rVV10": {"on_each_member's_sign": {"agree": 3, "disagree": 0}, "on_each_pair's_order": {"agree": 3, "disagree": 0}, "mean_difference": 0.22, "mean_absolute_difference_as_percent_of_the_mean_size": 9.0, "mean_absolute_difference_in_changes_between_members_as_percent_of_their_mean_size": 6.4}}}, {"quantity": "the rise of the vacuum level over the slab's inside, in eV", "methods_and_checks": ["r²SCAN+rVV10, on the lowest structures that a search on learned potentials and DFT's relaxations found. A mean or a change counts from the starting surface. RPBE, rev-vdW-DF2 and HSE06 are single points on the r²SCAN+rVV10 structures and lattice, and of those only rev-vdW-DF2 has dispersion. The cell keeps the untreated lattice, so a modified layer can be strained. Energies have no zero-point, thermal or spin–orbit terms, and none is a barrier. Against measurements, r²SCAN+rVV10 overbound atoms on metals by a mean 12% of their bonds (28% for halogens), where RPBE erred by 5%, and its shifts of levels were off by 38%. Both missed our marks. No binding energy was checked on a semiconductor. A rebuilt layer's shift of levels depends on the structure that its search ended in, which all the methods share. In 76 such layers a second search moved it by a mean 22% (0.24 eV) in r²SCAN+rVV10, and by up to 2 eV, with a change of sign. It moved 78 plain overlayers' shifts by a mean 4%, and seven of those by 0.05 to 0.5 eV."], "members": [{"member": "F", "r²SCAN+rVV10": 1.62, "RPBE": 1.6, "rev-vdW-DF2": 1.61, "HSE06": 1.71}, {"member": "Cl", "r²SCAN+rVV10": 1.33, "RPBE": 1.36, "rev-vdW-DF2": 1.32, "HSE06": 1.42}, {"member": "Br", "r²SCAN+rVV10": 1.12, "RPBE": 1.12, "rev-vdW-DF2": 1.09, "HSE06": 1.2}], "agreement": {"margin": 0.03, "all methods": {"on_each_member's_sign": {"agree": 3, "disagree": 0}, "on_each_pair's_order": {"agree": 3, "disagree": 0}}, "RPBE against r²SCAN+rVV10": {"on_each_member's_sign": {"agree": 3, "disagree": 0}, "on_each_pair's_order": {"agree": 3, "disagree": 0}, "mean_difference": 0.00333, "mean_absolute_difference_as_percent_of_the_mean_size": 1.2, "mean_absolute_difference_in_changes_between_members_as_percent_of_their_mean_size": 10.0}, "rev-vdW-DF2 against r²SCAN+rVV10": {"on_each_member's_sign": {"agree": 3, "disagree": 0}, "on_each_pair's_order": {"agree": 3, "disagree": 0}, "mean_difference": -0.0167, "mean_absolute_difference_as_percent_of_the_mean_size": 1.2, "mean_absolute_difference_in_changes_between_members_as_percent_of_their_mean_size": 4.0}, "HSE06 against r²SCAN+rVV10": {"on_each_member's_sign": {"agree": 3, "disagree": 0}, "on_each_pair's_order": {"agree": 3, "disagree": 0}, "mean_difference": 0.0867, "mean_absolute_difference_as_percent_of_the_mean_size": 6.4, "mean_absolute_difference_in_changes_between_members_as_percent_of_their_mean_size": 2.0}}}, {"quantity": "the energy to take off GaX(g), in eV", "methods_and_checks": ["r²SCAN+rVV10. Each value is one local removal from the lowest structure that a search found, with ligands from within 5 Å. What stays behind was only relaxed, so a value is an upper bound, and can jump by several eV between members with the atom that was within reach and how well its hole heals. All the methods share those structures, so their agreement doesn't make such a jump a trend in etching. None has been checked against a measurement. RPBE, rev-vdW-DF2 and HSE06 are single points on the r²SCAN+rVV10 structures and lattice, and of those only rev-vdW-DF2 has dispersion. The cell keeps the untreated lattice, so a modified layer can be strained. Energies have no zero-point, thermal or spin–orbit terms, and none is a barrier."], "members": [{"member": "F", "note": "Bonds cut: 2 As–Ga and 1 Ga–F. It had 1 of its 1 ligand already.", "r²SCAN+rVV10": 2.68, "RPBE": 1.4, "rev-vdW-DF2": 1.91, "HSE06": 2.23}, {"member": "Cl", "note": "Bonds cut: 2 As–Ga and 1 Ga–Cl. It had 1 of its 1 ligand already.", "r²SCAN+rVV10": 2.66, "RPBE": 1.19, "rev-vdW-DF2": 1.93, "HSE06": 2.1}, {"member": "Br", "note": "Bonds cut: 2 As–Ga and 1 Ga–Br. It had 1 of its 1 ligand already.", "r²SCAN+rVV10": 2.65, "RPBE": 1.07, "rev-vdW-DF2": 1.91, "HSE06": 2.04}], "agreement": {"margin": 0.03, "all methods": {"on_each_member's_sign": {"agree": 3, "disagree": 0}, "on_each_pair's_order": {"agree": 0, "disagree": 0, "too_close_to_tell": 3}}, "RPBE against r²SCAN+rVV10": {"on_each_member's_sign": {"agree": 3, "disagree": 0}, "on_each_pair's_order": {"agree": 0, "disagree": 0, "too_close_to_tell": 3}, "mean_difference": -1.44, "mean_absolute_difference_as_percent_of_the_mean_size": 54.2, "mean_absolute_difference_in_changes_between_members_as_percent_of_their_mean_size": null}, "rev-vdW-DF2 against r²SCAN+rVV10": {"on_each_member's_sign": {"agree": 3, "disagree": 0}, "on_each_pair's_order": {"agree": 0, "disagree": 0, "too_close_to_tell": 3}, "mean_difference": -0.747, "mean_absolute_difference_as_percent_of_the_mean_size": 28.0, "mean_absolute_difference_in_changes_between_members_as_percent_of_their_mean_size": null}, "HSE06 against r²SCAN+rVV10": {"on_each_member's_sign": {"agree": 3, "disagree": 0}, "on_each_pair's_order": {"agree": 0, "disagree": 0, "too_close_to_tell": 3}, "mean_difference": -0.54, "mean_absolute_difference_as_percent_of_the_mean_size": 20.3, "mean_absolute_difference_in_changes_between_members_as_percent_of_their_mean_size": null}}}, {"quantity": "the energy to take off GaX₃(g), in eV", "methods_and_checks": ["r²SCAN+rVV10. Each value is one local removal from the lowest structure that a search found, with ligands from within 5 Å. What stays behind was only relaxed, so a value is an upper bound, and can jump by several eV between members with the atom that was within reach and how well its hole heals. All the methods share those structures, so their agreement doesn't make such a jump a trend in etching. None has been checked against a measurement. RPBE, rev-vdW-DF2 and HSE06 are single points on the r²SCAN+rVV10 structures and lattice, and of those only rev-vdW-DF2 has dispersion. The cell keeps the untreated lattice, so a modified layer can be strained. Energies have no zero-point, thermal or spin–orbit terms, and none is a barrier."], "members": [{"member": "F", "note": "Bonds cut: 2 As–Ga and 2 Ga–F. It had 2 of its 3 ligands, and took 1 from other atoms. With the rest in its lowest known form it would be 3.43 eV in r²SCAN+rVV10.", "r²SCAN+rVV10": 4.71, "RPBE": 3.33, "rev-vdW-DF2": 4.05, "HSE06": 4.18}, {"member": "Cl", "note": "Bonds cut: 2 As–Ga and 3 Ga–Cl. It had 2 of its 3 ligands, but by the net change it left 1 of those behind, and took 2 from other atoms.", "r²SCAN+rVV10": 3.83, "RPBE": 2.54, "rev-vdW-DF2": 3.41, "HSE06": 3.22}, {"member": "Br", "note": "Bonds cut: 2 As–Ga and 3 Ga–Br. It had 2 of its 3 ligands, but by the net change it left 1 of those behind, and took 2 from other atoms. With the rest in its lowest known form it would be 2.97 eV in r²SCAN+rVV10.", "r²SCAN+rVV10": 3.9, "RPBE": 2.39, "rev-vdW-DF2": 3.44, "HSE06": 3.18}], "agreement": {"margin": 0.03, "all methods": {"on_each_member's_sign": {"agree": 3, "disagree": 0}, "on_each_pair's_order": {"agree": 2, "disagree": 1}}, "RPBE against r²SCAN+rVV10": {"on_each_member's_sign": {"agree": 3, "disagree": 0}, "on_each_pair's_order": {"agree": 2, "disagree": 1}, "mean_difference": -1.39, "mean_absolute_difference_as_percent_of_the_mean_size": 33.6, "mean_absolute_difference_in_changes_between_members_as_percent_of_their_mean_size": 25.0}, "rev-vdW-DF2 against r²SCAN+rVV10": {"on_each_member's_sign": {"agree": 3, "disagree": 0}, "on_each_pair's_order": {"agree": 2, "disagree": 0, "too_close_to_tell": 1}, "mean_difference": -0.513, "mean_absolute_difference_as_percent_of_the_mean_size": 12.4, "mean_absolute_difference_in_changes_between_members_as_percent_of_their_mean_size": 27.3}, "HSE06 against r²SCAN+rVV10": {"on_each_member's_sign": {"agree": 3, "disagree": 0}, "on_each_pair's_order": {"agree": 2, "disagree": 1}, "mean_difference": -0.62, "mean_absolute_difference_as_percent_of_the_mean_size": 15.0, "mean_absolute_difference_in_changes_between_members_as_percent_of_their_mean_size": 21.6}}}, {"quantity": "the energy to take off AsX₃(g), in eV", "methods_and_checks": ["r²SCAN+rVV10. Each value is one local removal from the lowest structure that a search found, with ligands from within 5 Å. What stays behind was only relaxed, so a value is an upper bound, and can jump by several eV between members with the atom that was within reach and how well its hole heals. All the methods share those structures, so their agreement doesn't make such a jump a trend in etching. None has been checked against a measurement. RPBE, rev-vdW-DF2 and HSE06 are single points on the r²SCAN+rVV10 structures and lattice, and of those only rev-vdW-DF2 has dispersion. The cell keeps the untreated lattice, so a modified layer can be strained. Energies have no zero-point, thermal or spin–orbit terms, and none is a barrier."], "members": [{"member": "F", "note": "Bonds cut: 1 As–Ga, 2 As–As and 4 Ga–F. It had none of its 3 ligands, and took 3 from other atoms. With the rest in its lowest known form it would be 4.13 eV in r²SCAN+rVV10.", "r²SCAN+rVV10": 4.57, "RPBE": 3.0, "rev-vdW-DF2": 3.62, "HSE06": 3.93}, {"member": "Cl", "note": "Bonds cut: 2 As–As, 1 As–Ga and 4 Ga–Cl. It had none of its 3 ligands, and took 3 from other atoms.", "r²SCAN+rVV10": 5.55, "RPBE": 3.31, "rev-vdW-DF2": 4.47, "HSE06": 4.63}, {"member": "Br", "note": "Bonds cut: 2 As–As, 1 As–Ga and 4 Ga–Br. It had none of its 3 ligands, and took 3 from other atoms.", "r²SCAN+rVV10": 4.33, "RPBE": 2.29, "rev-vdW-DF2": 3.47, "HSE06": 3.46}], "agreement": {"margin": 0.03, "all methods": {"on_each_member's_sign": {"agree": 3, "disagree": 0}, "on_each_pair's_order": {"agree": 3, "disagree": 0}}, "RPBE against r²SCAN+rVV10": {"on_each_member's_sign": {"agree": 3, "disagree": 0}, "on_each_pair's_order": {"agree": 3, "disagree": 0}, "mean_difference": -1.95, "mean_absolute_difference_as_percent_of_the_mean_size": 40.5, "mean_absolute_difference_in_changes_between_members_as_percent_of_their_mean_size": 54.9}, "rev-vdW-DF2 against r²SCAN+rVV10": {"on_each_member's_sign": {"agree": 3, "disagree": 0}, "on_each_pair's_order": {"agree": 3, "disagree": 0}, "mean_difference": -0.963, "mean_absolute_difference_as_percent_of_the_mean_size": 20.0, "mean_absolute_difference_in_changes_between_members_as_percent_of_their_mean_size": 18.0}, "HSE06 against r²SCAN+rVV10": {"on_each_member's_sign": {"agree": 3, "disagree": 0}, "on_each_pair's_order": {"agree": 3, "disagree": 0}, "mean_difference": -0.81, "mean_absolute_difference_as_percent_of_the_mean_size": 16.8, "mean_absolute_difference_in_changes_between_members_as_percent_of_their_mean_size": 23.0}}}]}